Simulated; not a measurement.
{"formula": "Mg2TeS", "space_group": "P3m1", "property": "point defect", "of": {"defect": "interstitial S"}, "method": {"name": "HSE06 supercell at one k-point, with the atoms held where r²SCAN+rVV10 left them after a search in PBEsol, and corrected for its size", "program": "VASP 6.6.1, with our DFT code for the band gap and the permittivities, and pydefect 0.10.1 for the correction"}, "notes": ["Charges from 0 to −2 were calculated, in a supercell of 48 atoms whose images lie 11.0 Å apart. There, at one mean-value k-point, away from Γ, VASP relaxed nine defect structures with PBEsol, and then, with r²SCAN+rVV10, the best at each charge that the defect held. A relaxation stops, often at its first step in the second functional, once it is predicted to gain under 4 meV more in the first or 8 meV in the second, and that gain is counted. One that runs out of steps may have up to 50 meV left. The size correction (after Kumagai and Oba) uses a static permittivity of 7.0 to 7.7 by axis.", "Only its likeliest places were calculated, so a lower one may have been missed. Only the nearest neighbours are listed, so longer bonds may be left out.", "The remaining notes are on the crystal's structure and ground state.", "The gap in r²SCAN+rVV10 is typically 20 to 30% too narrow, by our tests.", "With spin–orbit coupling a gap in r²SCAN+rVV10 is usually too narrow, so it needn't be nearer the real one than the gap without."], "caution": "The crystal's structure or ground state is in some doubt; see the notes after the results.", "values": {"host_band_gap_eV": 2.4, "stable_charges": [0, -2], "further_charges_may_be_stable": true, "transition_levels": [{"charges": "0/-2", "above_valence_band_eV": 1.32, "below_conduction_band_eV": 1.08}]}, "structure": {"cell": {"a": 4.275, "c": 6.96}, "sites": [["Mg", "1a", 0, 0, 0], ["Mg", "1b", "1/3", "2/3", 0.4371], ["Te", "1a", 0, 0, 0.5984], ["S", "1b", "1/3", "2/3", 0.0867]], "relaxed_in": "r²SCAN+rVV10", "starting_structure": "a calculated one from the Open Quantum Materials Database"}, "ground_state": {"method": "r²SCAN+rVV10", "program": "our DFT code", "energy_above_hull_meV_per_atom": 91, "magnetic_order": "none"}, "notes_on_the_results": {"notes": ["VASP then ran HSE06 on three of the defect's structures and on the perfect cell, with the atoms held. Those are the states that were stable in r²SCAN or might become so, and the hybrid hasn't tested any other charge. The valence-band top is the perfect cell's highest level, moved by r²SCAN's step from its k-point to the true top, and the gap of 2.4 eV is HSE06's by our DFT code. These values leave out spin–orbit coupling, which narrows the ground state's gap by 0.27 eV.", "As the Fermi level rises through the gap, the defect's charge goes from 0 to −2. (0/−2) lies 1.32 eV above the valence-band top and 1.08 eV below the conduction-band bottom. It takes more than one electron at once (negative U), and there the charge −1 lies 0.25 eV higher. No positive state was found to be stable in the gap.", "Counting from the valence-band top, the study from r²SCAN+rVV10's energies, in the same gap, has (0/−2) at 1.20 eV.", "At a charge of −2, it has 6 Mg at 2.56 to 2.63 Å and 3 S at 3.09 Å. At a charge of 0, it has 1 S at 2.07 Å and 2 Mg at 2.38 to 2.43 Å, and one S atom has moved 0.9 Å away from it.", "No run was made at a positive charge, since the search stops where PBEsol shows no level of the defect's own for more holes, so such a state isn't ruled out.", "The remaining notes are on the crystal's structure and ground state.", "Another structure of this formula, one from Alexandria in space group I-42d, lies 35 meV per atom below the crystal."], "on_the_method": {"known_error": "This sort of defect wasn't checked systematically, but donors' levels deeper than 0.1 eV were 0.3 eV from measured ones on average, and anion vacancies' 0.5 eV."}}, "run_times": {"this_property": ["Our DFT code, r²SCAN single point, 2 runs (4 atoms): 9 s (108 k-points) and 10 s (450 k-points) on 4 vCPUs (AMD EPYC).", "Our DFT code, r²SCAN single point with band energies, 2 runs (4 atoms, 108 k-points): 6 s (bands at 3 k-points) and 11 s (bands at 69 k-points) on 4 vCPUs (AMD EPYC).", "Our DFT code, HSE06 single point (4 atoms, 108 k-points): 23 s on 16 vCPUs (Intel Xeon).", "Our DFT code, r²SCAN single point with band energies (4 atoms, 240 k-points, bands at 4 k-points): 4 s on 4 vCPUs (Intel Xeon).", "Our DFT code, r²SCAN DFPT Γ-point phonons, permittivity and Born charges with their ground state (4 atoms, 196 k-points, further k-points of its own for the field's response): 49 s on 4 vCPUs (Intel Xeon).", "pydefect, finite-size charge corrections, 8 runs: 2 to 4 s each on 4 vCPUs (AMD EPYC), summing to 21 s.", "Its runs, timed or not, include those on the perfect crystal, and the semilocal search for the defect's structures."]}}